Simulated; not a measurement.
{"formula": "AgZn2GaTe4", "space_group": "I-42m", "property": "band gap under pressure", "method": {"name": "r²SCAN+rVV10, from cells of slightly less and more volume with the shape and atoms relaxed, at 0 K", "program": "dft", "known_error": "In our tests of r²SCAN on nine mostly stiff crystals without moments, the gap's dE/d ln V was on average 1.0 eV from the measured one and its dE/dP 7 meV per GPa, though a soft crystal's error per GPa can be many times that."}, "notes": ["The slopes leave out spin–orbit coupling, which can change them.", "The remaining notes are on the crystal's structure and ground state.", "r²SCAN+rVV10 puts Cu's and Ag's filled d levels too high, so such a compound's gap is typically 0.6 to 1.1 eV too narrow, and can close.", "With spin–orbit coupling a gap in r²SCAN+rVV10 is usually too narrow, so it needn't be nearer the real one than the gap without."], "values": {"gap_slope_with_pressure_meV_per_GPa": 88.7, "gap_slope_with_log_volume_eV": -4.53, "least_direct_gap_slope_with_log_volume_eV": -4.53, "hydrostatic_bulk_modulus_GPa": 51.1}, "structure": {"cell": {"a": 6.201, "c": 12.104}, "sites": [["Ag", "2a", 0, 0, 0], ["Zn", "4d", 0, 0.5, 0.25], ["Ga", "2b", 0, 0, 0.5], ["Te", "8i", 0.2411, 0.2411, 0.3717]], "relaxed_in": "r²SCAN+rVV10", "starting_structure": "a guess, made by putting other elements into a structure that a learned potential had relaxed, and scaling its cell"}, "ground_state": {"method": "r²SCAN+rVV10", "program": "dft", "energy_above_hull_meV_per_atom": 5, "band_gap_eV": 1.26, "band_gap_with_spin_orbit_eV": 1.03, "magnetic_order": "none"}, "notes_on_the_results": {"notes": ["With 2% less and more volume (steps of 0.02 in ln V), and the shape and atoms relaxed, the pressure changes by +1.07 and −0.97 GPa, which is a bulk modulus of 51.1 GPa. Each 1% of volume changes a by 0.33% and c by 0.34%.", "The r²SCAN+rVV10 gap changes by +92 meV when squeezed and by −89 meV when stretched, so dE/d ln V is −4.53 eV and dE/dP is 88.7 meV per GPa.", "The gap stays direct, so the least direct gap has nearly the same slope."]}, "run_times": {"this_property": ["r²SCAN+rVV10 relaxation in a fixed cell, 5 runs (8 atoms, 200 k-points): from 6 s (1 step) to 13 s (3 steps) on 16 vCPUs (AMD EPYC), summing to 52 s.", "r²SCAN+rVV10 single point with band energies, 3 runs (8 atoms, 36 k-points, bands at 31 k-points): 12 to 14 s each on 4 vCPUs (AMD EPYC), summing to 39 s.", "Together these used 16 vCPU-minutes."]}}